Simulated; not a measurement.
{"formula": "VRuAs", "space_group": "F-43m", "property": "point defect", "of": {"defect": "Se on As's site"}, "method": {"name": "r²SCAN supercell at one k-point, searched from several starting structures in PBEsol, corrected for its size, and set against HSE06's band edges", "program": "VASP 6.6.1, with our DFT code for the band edges and the permittivity, and pydefect 0.10.1 for the correction"}, "notes": ["Charges from +1 to −1 were calculated, in a supercell of 48 atoms whose images lie 10.0 Å apart. There, at one mean-value k-point, away from Γ, VASP relaxed eleven defect structures with PBEsol, and then, with r²SCAN, the best at each charge that the defect held. A relaxation stops, often at its first step in the second functional, once it is predicted to gain under 4 meV more in the first or 8 meV in the second, and that gain is counted. One that runs out of steps may have up to 50 meV left. The size correction (after Kumagai and Oba) uses a static permittivity of 45.", "Only the nearest neighbours are listed, so longer bonds may be left out."], "caution": "Some of these results are doubtful; see the notes after them.", "values": {"host_band_gap_eV": 1.16, "stable_charges": [1, 0], "further_charges_may_be_stable": true, "transition_levels": [{"charges": "+1/0", "above_valence_band_eV": 1.16, "below_conduction_band_eV": 0.01, "kind": "shallow donor"}], "formation_energy_with_fermi_level_at_valence_band_top_eV": {"+1": 0.65, "0": 1.81}, "formation_energy_with_fermi_level_in_mid_gap_eV": 1.23, "growth_for_these_energies": {"favours_the_defect": "most", "chemical_potentials_from_elements_at_0_K_eV": {"Se": -1.44, "As": -0.64}, "in_equilibrium_with": ["solid RuAs₂ from the Materials Project", "solid V₂Ru₅As (structure by analogy)", "solid VSe from the Materials Project"]}}, "structure": {"cell": {"a": 5.75}, "sites": [["V", "4a", 0, 0, 0], ["Ru", "4c", 0.25, 0.25, 0.25], ["As", "4b", 0.5, 0.5, 0.5]], "relaxed_in": "r²SCAN", "starting_structure": "a calculated one from the Open Quantum Materials Database"}, "ground_state": {"method": "r²SCAN", "program": "our DFT code", "energy_above_hull_meV_per_atom": 0, "magnetic_order": "none"}, "notes_on_the_results": {"notes": ["Aligned by the mean electrostatic potential, HSE06's valence-band top lies 0.29 eV below r²SCAN's, and its conduction-band bottom 0.45 eV above r²SCAN's, whose gap is 0.43 eV with the supercell's settings. Unless it is said below, a deep level stays put while those edges move, so its depth changes by that edge's shift.", "The level (+1/0) is shallow: no deeper state of its electron was found by a search that began in PBEsol, and a hydrogen-like model with a calculated band mass of 0.67 free-electron masses binds it by under 0.01 eV.", "At a charge of +1, it has 4 Ru at 2.48 Å and 6 V at 2.90 Å, where As had 4 Ru at 2.49 Å and 6 V at 2.87 Å.", "This method can miss carriers that trap themselves on low-spin Co in its oxides, so it may miss one on Ru here, and a shallow level may in truth be deep. At a charge of −1 the extra electrons spread widely from each of the search's usual starting structures that settled in PBEsol, whose conduction band lies too low. So four distorted starting structures were relaxed again at a k-point where that band lies 0.29 eV higher. None gave a settled structure with those electrons localised in the gap. A DX centre isn't ruled out.", "The remaining notes are on the crystal's structure and ground state.", "Learned potentials relaxed some other structures of this formula and put them higher, and DFT didn't calculate them, so one may still be lower.", "In r²SCAN, a gap as narrow as this crystal's is often half the real one, or less."], "on_the_method": {"known_error": "Twenty donors' levels were 0.15 eV from measured ones on average, but the seven deeper than 0.1 eV were 0.4 off and the worst 1.4; formation energies were 0.5 eV off for Schottky and Frenkel pairs, nearly all in halides, and a like calculation of neutral oxygen vacancies was 0.8 eV off."}}, "run_times": {"this_property": ["Our DFT code, r²SCAN single point (3 atoms, 6×6×6 k-mesh): 5 s on 4 vCPUs (AMD EPYC).", "Our DFT code, HSE06 single point with band energies (3 atoms, 7×7×7 k-mesh, bands at 7 k-points): 45 s on 16 vCPUs (AMD EPYC).", "Our DFT code, r²SCAN single point with band energies (3 atoms, 7×7×7 k-mesh, bands at 4 k-points): 5 s on 4 vCPUs (AMD EPYC).", "Our DFT code, r²SCAN DFPT Γ-point phonons, permittivity and Born charges with their ground state (3 atoms, 8×8×8 k-mesh, further k-points of its own for the field's response): 19 s on 4 vCPUs (AMD EPYC).", "pydefect, finite-size charge corrections, 9 runs: 2 to 3 s each on 4 vCPUs (AMD EPYC), summing to 26 s.", "Its runs, timed or not, include those on the perfect crystal, and any on an element, but not those behind its hull of competing phases."]}}